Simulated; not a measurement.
{"step": "CH3N(CH2)CH2* → CH3N(CH)CH2* + H*", "face": "RuAl(100)", "about": "Part of a network of reactions for the thermal atomic layer deposition of RuAl on itself. The slab was cut from the crystal at rev-vdW-DF2's lattice (a = 2.993 Å), and is 8.8 Å thick, with its lowest 57% of atoms held and Al outermost. In rev-vdW-DF2 it had the lowest surface energy of 8 endings of 5 low-index faces that aren't polar, each in its smallest cell, at chemical potentials midway between those of the film's equilibria with its two neighbouring solids. In rev-vdW-DF2's tests of this slab with Cl, CO and an adatom, a finer k-mesh than the energies' moved an energy of adsorption by up to 0.02 eV (0.9%), a wider cell (where the site was the same) by 0.02 eV (0.9%), and more held layers by 0.02 eV (1.2%), where the percentages are of those energies' mean size.", "method": "Plane-wave PAW DFT in our DFT code. rev-vdW-DF2 made the structures and vibrations, from starts that learned potentials proposed, and r²SCAN+rVV10, optB88-vdW and RPBE are single points on those structures. optB88-vdW is close kin to rev-vdW-DF2, so their agreement shows little, and RPBE has no dispersion, so it binds large fragments too weakly. A star marks what is adsorbed. Each fragment is alone in its cell on a clean face, where a film that grows is crowded and rough. Energies are electronic, with no zero-point energy unless they say so. The slab is Al48Ru36, with its lowest 48 atoms held, in a cell of 1.07 nm² by 27.5 Å, with a dipole correction. Its k-mesh is 2×2 shifted for structures and 3×3 for energies, which are extrapolated from a Gaussian smearing of 0.2 eV. Each energy had a search for lower electronic states. rev-vdW-DF2's also tested for a magnet, and the other methods have spin only where it found one. Wavenumbers are with the slab held still, so by the reduced mass the stretch of a bond to one of its atoms is too low, by up to about half where that atom is much the lighter. Reactants and products are each at their lowest found, and apart, from runs that aren't among those timed here. Atoms count as bonded within 1.22 times the sum of their covalent radii plus 0.1 Å, and hollows of different stacking aren't told apart.", "search": "The learned potential PET-MAD began 18 scans and 40 guesses with the bonds half made, and refined the lowest, which it also tried at 24 other places. Another learned potential climbed from 32 copies of the lowest tops. DFT tried 1 of the lowest paths, and a lower one may exist. Moves between sites and conformers are taken to be faster than the step. One calculator jumped between all these structures, which is the likely cause of any warning on its trajectory's energy.", "known_errors": ["Against 15 barriers of small molecules on Ru, Rh, Ir and NiAl, derived from measurements (three are those of functionals that match molecular beams, one of them RPBE), the mean absolute error was 0.41 eV (46% of the mean size) in rev-vdW-DF2, 0.50 (55%) in r²SCAN+rVV10, 0.35 (39%) in optB88-vdW and 0.16 (18%) in RPBE. On average rev-vdW-DF2 put the 7 from the gas 0.56 eV (77%) too low, the 5 splittings on the surface 0.29 eV (31%) too low and the 3 recombinations 0.28 eV (22%) too high. In rev-vdW-DF2, 29 differences between them of over 0.2 eV (0.87 on average) were 58% off, and 86% had the right sign. So rev-vdW-DF2 missed our pass mark (0.2 eV and 25%, with differences under 50% off and 85% right in sign). RPBE met it. Trends between faces are barely tested. No measured case had a halogen, a precursor or a large ligand, or was on Mo or a silicide.", "A random 162 steps were searched again on PET-MAD alone, about three times as hard and from another seed. In rev-vdW-DF2 its top was over 0.1 eV lower (about 14% of a typical barrier) in 24, and that much higher in 11. Only 10 of the lower ones were converged saddles that lead to the products, and those were at most 0.5 eV lower.", "As a test of the program alone, VASP made r²SCAN+rVV10 single points on the same structures for 1099 steps of smaller fragments without spin. Its barriers differed from our DFT code's by a mean 0.004 eV (0.6% of their mean size), and by at most 0.03."], "outcome": "The top is a saddle that was converged on DFT's forces, with a negative curvature along its mode. DFT relaxations from its two sides gave the structures before and after it. Those could stop at 0.05 eV/Å, so either may be a shelf and no true minimum.", "top_above_the_reactants_eV": {"rev-vdW-DF2": 1.22, "r²SCAN+rVV10": 1.32, "optB88-vdW": 1.22, "RPBE": 1.04, "range": "0.28 eV, 23% of their mean size (0.10 eV without RPBE)"}, "reaction_energy_eV": {"rev-vdW-DF2": 0.63, "r²SCAN+rVV10": 0.69, "optB88-vdW": 0.65, "RPBE": 0.77, "range": "0.14 eV, 20% of their mean size (0.06 eV without RPBE)", "signs": "agree"}, "rates": {"about": "By transition-state theory, at kT/h over the highest in free energy of the top and the two sides, with no tunnelling, diffusion or count of equivalent paths. Where two fragments meet, a constant is per site, and is to be multiplied by both coverages. The adsorbate's atoms vibrate harmonically on a rigid slab, with imaginary modes and those under 50 cm⁻¹ raised to that, which understates the entropy of what is loosely bound.", "°C": [200, 300, 400], "forward": {"rev-vdW-DF2_zero_point_change_to_the_top_eV": -0.16, "rev-vdW-DF2_prefactor_over_the_top_at_300_°C_per_s": "3.9e+13", "log10_rate_constant_per_s": {"rev-vdW-DF2": [2.3, 4.3, 5.8], "r²SCAN+rVV10": [1.2, 3.4, 5.0], "optB88-vdW": [2.3, 4.3, 5.8], "RPBE": [4.2, 5.9, 7.1], "range": [3.0, 2.5, 2.1], "range_without_RPBE": [1.1, 0.9, 0.8]}}, "backward": {"rev-vdW-DF2_zero_point_change_to_the_top_eV": -0.01, "rev-vdW-DF2_prefactor_over_the_top_at_300_°C_per_s": "5.5e+13", "log10_rate_constant_per_s": {"rev-vdW-DF2": [7.4, 8.6, 9.4], "r²SCAN+rVV10": [7.0, 8.3, 9.1], "optB88-vdW": [7.7, 8.8, 9.6], "RPBE": [10.8, 11.4, 11.8], "range": [3.8, 3.1, 2.7], "range_without_RPBE": [0.7, 0.5, 0.5]}}}, "in_rev-vdW-DF2": {"apart": {"CH3N(CH2)CH2*": "C to 1 Al (×2); N to 1 Al", "CH3N(CH)CH2*": "C to 3 Al and 1 Ru; N to 1 Al; C to 1 Al", "H*": "H to 1 Al"}, "along_the_path": {"before": {"eV_against_the_top_on_the_structures_mesh": -0.52, "parting_C5–H7_Å": 1.12, "bonded": "C to 1 Al (×2)"}, "top": {"eV_against_the_top_on_the_structures_mesh": 0.0, "parting_C5–H7_Å": 1.67, "bonded": "C to 1 Al (×2); H to 1 Al"}, "after": {"eV_against_the_top_on_the_structures_mesh": -0.29, "parting_C5–H7_Å": 2.9, "bonded": "C to 1 Al (×2); H to 1 Al"}}, "at_the_top": {"bonds_to_the_slab_Å": {"C1–Al(s)": [2.05], "C5–Al(s)": [2.05], "H7–Al(s)": [1.76]}, "own_bonds_Å": {"C1–N4": 1.48, "N4–C5": 1.34, "N4–C8": 1.46}, "bader_charge_e": -1.59, "bader_charges_e": {"C1": -0.29, "N4": -1.09, "C5": 0.01, "C8": 0.33}, "work_function_eV": {"clean": 3.36, "with_it": 3.19}, "largest_move_of_a_slab_atom_Å": 0.26, "wavenumbers_cm-1": "616i 71 106 126 163 233 282 292 386 575 602 639 733 849 935 1048 1082 1105 1137 1186 1303 1313 1390 1397 1427 1434 1500 2830 2890 2901 2952 2982 3030", "structure_Å": "C1 0.00 0.00 2.28; H2 0.02 -1.07 2.59; H3 0.86 0.46 2.81; N4 -1.22 0.59 2.86; C5 -2.26 1.01 2.12; H6 -3.06 1.42 2.76; H7 -3.28 -0.28 1.79; C8 -1.39 0.33 4.28; H9 -2.22 0.93 4.68; H10 -1.62 -0.74 4.45; H11 -0.47 0.57 4.82; Al(s) 0.28 0.02 0.25; Al(s) -2.15 1.60 0.17; Al(s) -3.74 -0.78 0.17"}}, "run_times": ["a search for a fragment's poses with the learned potential PET-MAD (95 atoms): 484 s on 16 vCPUs (AMD EPYC).", "a search for a step's saddles with the learned potential PET-MAD (95 atoms): 858 s on 16 vCPUs (AMD EPYC).", "rev-vdW-DF2 search for a saddle and its ends in our DFT code, with the learned potential PET-MAD choosing the steps (95 atoms): 524 s on 16 vCPUs (AMD EPYC).", "rev-vdW-DF2 relaxation of a slab in our DFT code (84 atoms): 28 s on 16 vCPUs (AMD EPYC).", "rev-vdW-DF2 single point on a slab in our DFT code, with a search for lower electronic states, 3 runs (84 to 95 atoms): 16 to 374 s each on 16 vCPUs (AMD EPYC).", "r²SCAN+rVV10 single point on a slab in our DFT code, with a search for lower electronic states, 2 runs (84 to 95 atoms): 105 to 188 s each on 16 vCPUs (AMD EPYC).", "optB88-vdW single point on a slab in our DFT code, with a search for lower electronic states, 2 runs (84 to 95 atoms): 30 to 86 s each on 16 vCPUs (AMD EPYC).", "RPBE single point on a slab in our DFT code, with a search for lower electronic states, 2 runs (84 to 95 atoms): 25 to 50 s each on 16 vCPUs (AMD EPYC).", "searches for saddles and their ends with a learned potential, and not DFT (95 atoms): 11 s on one shared H100.", "rev-vdW-DF2 force constants of an adsorbate by finite differences in our DFT code, 2 runs (95 atoms): 413 to 717 s each on 16 vCPUs (AMD EPYC)."]}